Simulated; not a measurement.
{"formula": "C3H4F3NO", "space_group": "P2_1/c", "property": "electric field gradients and quadrupole couplings", "method": {"name": "r²SCAN+rVV10", "program": "dft", "known_error": "In our tests on 74 crystals, 83 quadrupole couplings of various elements lay typically 10% from the measured ones, and within 25% four times in five, though small ones can be far off."}, "notes": ["The gradients are for atoms at rest. Vzz is the tensor's principal value of largest size. A coupling is the size of eQVzz/h, for the isotope's tabulated quadrupole moment Q (Stone, IAEA, INDC(NDS)-0833, 2021). A site's number counts its element's sites in the structure's order.", "Our tests had no ²H, and no ¹⁴N in a molecule. Where water or a CH₃, NH₃ or NH₄ group turns, a measured coupling is an average, and can be far smaller.", "The remaining notes are on the crystal's structure and ground state.", "In a crystal of molecules, the gap in r²SCAN+rVV10 was typically 35 to 45% narrower than by G₀W₀ in our tests."], "caution": "Some of these results are doubtful; see the notes after them.", "values": {"sites": {"C1": {"Vzz_1e21_V_per_m2": 3.9, "asymmetry": 0.51}, "C2": {"Vzz_1e21_V_per_m2": 2.66, "asymmetry": 0.83}, "C3": {"Vzz_1e21_V_per_m2": -4.42, "asymmetry": 0.03}, "H1": {"Vzz_1e21_V_per_m2": 2.58, "asymmetry": 0.07, "isotope": "2H", "quadrupole_coupling_size_MHz": 0.178, "highest_NQR_line_MHz": 0.137}, "H2": {"Vzz_1e21_V_per_m2": 2.67, "asymmetry": 0.06, "isotope": "2H", "quadrupole_coupling_size_MHz": 0.184, "highest_NQR_line_MHz": 0.141}, "H3": {"Vzz_1e21_V_per_m2": 2.7, "asymmetry": 0.23, "isotope": "2H", "quadrupole_coupling_size_MHz": 0.187, "highest_NQR_line_MHz": 0.151}, "H4": {"Vzz_1e21_V_per_m2": 2.64, "asymmetry": 0.05, "isotope": "2H", "quadrupole_coupling_size_MHz": 0.183, "highest_NQR_line_MHz": 0.139}, "O": {"Vzz_1e21_V_per_m2": -13.7, "asymmetry": 0.37, "isotope": "17O", "quadrupole_coupling_size_MHz": 8.49, "highest_NQR_line_MHz": 2.48}, "N": {"Vzz_1e21_V_per_m2": -6.87, "asymmetry": 0.58, "Vzz_axis": "at 89° to the line to its nearest atom, an H", "isotope": "14N", "quadrupole_coupling_size_MHz": 3.4, "highest_NQR_line_MHz": 3.04}, "F1": {"Vzz_1e21_V_per_m2": 27.0, "asymmetry": 0.04}, "F2": {"Vzz_1e21_V_per_m2": 27.1, "asymmetry": 0.05}, "F3": {"Vzz_1e21_V_per_m2": 27.1, "asymmetry": 0.04}}}, "structure": {"cell": {"a": 4.681, "b": 16.463, "c": 6.492, "beta": 109.58}, "sites": [["C", "4e", 0.0432, 0.2449, 0.0433], ["C", "4e", 0.2747, 0.6244, 0.524], ["C", "4e", 0.2818, 0.5733, 0.7189], ["H", "4e", 0.0446, 0.1902, 0.505], ["H", "4e", 0.0942, 0.6015, 0.3813], ["H", "4e", 0.4007, 0.7418, 0.6586], ["H", "4e", 0.4921, 0.6178, 0.4986], ["O", "4e", 0.2666, 0.2102, 0.171], ["N", "4e", 0.221, 0.7085, 0.5594], ["F", "4e", 0.0106, 0.5713, 0.7504], ["F", "4e", 0.3569, 0.004, 0.1935], ["F", "4e", 0.5161, 0.1015, 0.5945]], "relaxed_in": "r²SCAN+rVV10", "starting_structure": "a measured one from the Crystallography Open Database"}, "ground_state": {"method": "r²SCAN+rVV10", "program": "dft", "energy_above_hull_meV_per_atom": 203, "magnetic_order": "none"}, "notes_on_the_results": {"notes": ["By Löwdin's projections, N's p orbital along the axis of Vzz holds 1.59 electrons, and the two across it 1.24 each on average. These counts move charge from anions to cations, so they compare only between sites with like neighbours, and to about 0.03 electron. In our tests such counts followed large changes of a gradient, but not always those of about 10%.", "Where the asymmetry is near 1, Vzz's sign and axis say little.", "The remaining notes are on the crystal's structure and ground state.", "Its volume ends 7% smaller than in the measured structure from which it began. The calculation leaves out thermal and zero-point expansion."]}, "run_times": {"this_property": ["r²SCAN+rVV10 single point with electric field gradients (48 atoms, 96 k-points): 28 s on 16 vCPUs (Intel Xeon).", "r²SCAN+rVV10 single point (48 atoms, 96 k-points): 38 s on 16 vCPUs (Intel Xeon).", "Together these used 18 vCPU-minutes."]}}